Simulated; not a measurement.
{"formula": "Sc7Au3N2", "space_group": "Cmmm", "property": "electric field gradients and quadrupole couplings", "method": {"name": "r²SCAN", "program": "dft", "known_error": "These runs use's own PAW data, which differ from the ground state's."}, "notes": ["The gradients are for atoms at rest. Vzz is the tensor's principal value of largest size. A coupling is the size of eQVzz/h, for the isotope's tabulated quadrupole moment Q (Stone, IAEA, INDC(NDS)-0833, 2021). A site's number counts its element's sites in the structure's order.", "Spin–orbit coupling is left out, which can move the gradients at and beside Au. In our tests it moved some heavy elements' by next to nothing, and Bi's in Bi₂Se₃ by over half."], "caution": "Some of these results are doubtful; see the notes after them.", "values": {"sites": {"Sc1": {"Vzz_1e21_V_per_m2": -5.97, "asymmetry": 0.02, "isotope": "45Sc", "quadrupole_coupling_size_MHz": 31.7, "highest_NQR_line_MHz": 6.8}, "Sc2": {"Vzz_1e21_V_per_m2": -3.2, "asymmetry": 0.55, "isotope": "45Sc", "quadrupole_coupling_size_MHz": 17.0, "highest_NQR_line_MHz": 3.53}, "Sc3": {"Vzz_1e21_V_per_m2": -5.54, "asymmetry": 0.21, "isotope": "45Sc", "quadrupole_coupling_size_MHz": 29.5, "highest_NQR_line_MHz": 6.28}, "Sc4": {"Vzz_1e21_V_per_m2": -8.51, "asymmetry": 0.06, "isotope": "45Sc", "quadrupole_coupling_size_MHz": 45.3, "highest_NQR_line_MHz": 9.7}, "Au1": {"Vzz_1e21_V_per_m2": 11.0, "asymmetry": 0.01, "Vzz_axis": "along c", "isotope": "197Au", "quadrupole_coupling_size_MHz": 146, "highest_NQR_line_MHz": 73.0}, "Au2": {"Vzz_1e21_V_per_m2": -8.51, "asymmetry": 0.22, "Vzz_axis": "along c", "isotope": "197Au", "quadrupole_coupling_size_MHz": 113, "highest_NQR_line_MHz": 56.7}, "N": {"Vzz_1e21_V_per_m2": -0.8, "asymmetry": 0.02, "isotope": "14N", "quadrupole_coupling_size_MHz": 0.395, "highest_NQR_line_MHz": 0.298}}}, "structure": {"cell": {"a": 4.425, "b": 21.498, "c": 4.309}, "sites": [["Sc", "2a", 0, 0, 0], ["Sc", "4i", 0, 0.2047, 0], ["Sc", "4i", 0, 0.3988, 0], ["Sc", "4j", 0, 0.1027, 0.5], ["Au", "2c", 0.5, 0, 0.5], ["Au", "4j", 0, 0.3005, 0.5], ["N", "4i", 0, 0.1027, 0]], "relaxed_in": "r²SCAN", "starting_structure": "a calculated one, made by putting other elements into a structure from the Materials Project or the Crystallography Open Database and relaxing it with the learned potential PET-OMat"}, "ground_state": {"method": "r²SCAN", "program": "dft", "energy_above_hull_meV_per_atom": 46, "magnetic_order": "none"}, "notes_on_the_results": {"notes": ["By Löwdin's projections in the DFT code, Au1's d orbitals hold 9.53 electrons, and dxy + dx²−y² − (dxz + dyz)/2 − dz² is 0.00, with z along the axis of Vzz; Au2's d orbitals hold 9.55 electrons, and dxy + dx²−y² − (dxz + dyz)/2 − dz² is +0.02, with z along the axis of Vzz. These counts move charge from anions to cations, so they compare only between sites with like neighbours, and to about 0.03 electron. A positive imbalance makes Vzz more positive, but uneven p orbitals, which aren't counted, often outweigh it.", "The gradient at Au1 and Au2 is less sure than the known error says. Those of linear gold(I) were 11 to 38% too small, and those of square-planar gold(III) up to 1.9 mm/s off, most of all where the measured one is near zero.", "At Sc1, Sc2, Sc3, Sc4 and N, a coarser mesh of k-points may change the gradient by up to a quarter, or by 0.04 × 10²¹ V/m² where it is small."]}, "run_times": {"this_property": ["r²SCAN single point with electric field gradients (12 atoms, 900 k-points): 2.3 min on 4 vCPUs (Intel Xeon).", "r²SCAN single point with electric field gradients on a coarser k-mesh as a check (12 atoms, 480 k-points): 66 s on 4 vCPUs (Intel Xeon).", "r²SCAN single point (12 atoms, 480 k-points, spin-polarised): 53 s on 16 vCPUs (AMD EPYC).", "Together these used 28 vCPU-minutes."]}}